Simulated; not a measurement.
{"formula": "Y6PtS4", "space_group": "Cmcm", "property": "band gap", "method": {"name": "HSE06, without phonons or spin–orbit coupling", "program": "dft", "known_error": "In our tests HSE06 left no gap in two magnets that are measured to have one of about 1 eV or more."}, "notes": ["The calculation keeps the crystal's symmetry, so it could miss a gap that needs orbitals or charges to order, or atoms to pair."], "caution": "The crystal's structure or ground state is in some doubt; see the notes after the results.", "structure": {"cell": {"a": 3.856, "b": 12.908, "c": 20.138}, "sites": [["Y", "4a", 0, 0, 0], ["Y", "4c", 0, 0.1737, 0.25], ["Y", "8f", 0, 0.2726, 0.5864], ["Y", "8f", 0, 0.4434, 0.1654], ["Pt", "4c", 0, 0.8357, 0.25], ["S", "8f", 0, 0.0874, 0.1237], ["S", "8f", 0, 0.3607, 0.0392]], "relaxed_in": "r²SCAN", "starting_structure": "a guess, made by putting other elements into another crystal's structure, and relaxing or resizing it with learned potentials"}, "values": {"band_gap_eV": 0.0}, "ground_state": {"method": "r²SCAN", "program": "dft", "energy_above_hull_meV_per_atom": 0, "band_gap_eV": 0.0, "band_gap_with_spin_orbit_eV": 0.0, "magnetic_order": "ferromagnetic", "kind_of_order_is_decided_in_this_method": false}, "notes_on_the_results": {"notes": ["Neither spin has a gap at the Fermi level in HSE06.", "The remaining notes are on the crystal's structure and ground state.", "The magnetic order is undecided, since a rougher run with opposed spins, which are slight within the atomic spheres, ended near or below parallel spins and wasn't followed up. DFT often gives a metal weak moments that the real one lacks, so this one's may not be real."]}, "run_times": {"this_property": ["HSE06 single point with band energies (22 atoms, 40 k-points, bands at 9 k-points, spin-polarised): 2.9 min on 32 vCPUs (Intel Xeon).", "PBEsol+U single point (22 atoms, 12 k-points, spin-polarised): 23 s on 4 vCPUs (Intel Xeon).", "HSE06 single point (22 atoms, 40 k-points, spin-polarised): 98 s on 32 vCPUs (AMD EPYC).", "Together these used 2.4 vCPU-hours."]}}